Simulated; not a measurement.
{"formula": "HfTiPd4", "space_group": "C2/m", "property": "optical response and colour of a metal", "method": {"name": "r²SCAN", "program": "dft", "known_error": "In our tests on 21 metals, its reflectance near 633 nm missed the measured one by 4 percentage points in the median, but by 19 to 28 in copper, TiN and AuAl₂, and in an earlier test by 38 in VN."}, "notes": ["The spectrum is that of independent particles, without local fields or spin–orbit coupling. The free electrons' damping isn't calculated, but taken as 0.1 eV. The transitions between bands are smeared by 0.1 eV, and their lifetimes, which would smooth peaks and dips, are left out.", "A reflectance is a flat surface's at normal incidence, and the colour is that of its mirror reflection in daylight. They and ε are means over polarisations. The film is free-standing and has that mean ε, and the sunlight is AM1.5G. The sphere is far smaller than the wavelength, and a value for a range is a mean over photon energy.", "The lowest plasmon is taken as the first energy at which ε₁ rises through zero with an ε₂ under 2, or under 5 if that zero is sharp. The strongest peak of energy loss can lie far higher. Over 8 eV ε₁ often grazes zero, so the plasmon can be many eV wide, and another zero could have counted. Its energy hasn't been tested against measurement."], "structure": {"cell": {"a": 4.72, "b": 8.668, "c": 4.714, "beta": 94.7}, "sites": [["Hf", "2a", 0, 0, 0], ["Ti", "2d", 0, 0.5, 0.5], ["Pd", "4g", 0, 0.3408, 0], ["Pd", "4h", 0, 0.1614, 0.5]], "relaxed_in": "r²SCAN", "starting_structure": "a calculated one from the Alexandria database"}, "values": {"unscreened_plasma_energy_of_free_electrons_eV": 4.41, "least_unscreened_plasma_energy_over_polarisations_eV": 3.77, "polarisation_of_plasmon_and_onset": "in the direction in which the crystal conducts best", "lowest_plasmon_eV": 10.86, "interband_onset_eV": null, "reflectance_percent": {"450 nm": 48, "550 nm": 44, "633 nm": 45, "650 nm": 45}, "permittivity_at_633_nm": {"ε1": 8.6, "ε2": 16}, "interband_ε2": {"0.5 eV": 30, "0.75 eV": 29, "1 eV": 25, "1.25 eV": 14, "1.5 eV": 11, "2 eV": 15, "3 eV": 22, "5 eV": 12}, "colour_CIELAB": {"L*": 73, "a*": 2, "b*": -3, "C*": 4}, "sunlight_absorbed_by_an_opaque_piece_percent": 49, "daylight_through_a_10_nm_film_percent": 27, "width_of_hyperbolic_range_eV": 0.0, "absorption_of_a_small_sphere_in_water_um2_per_um3": {"400 to 700 nm": 10, "700 to 1350 nm": 6.6}, "mean_interband_ε2_from_800_to_2500_nm": 22}, "ground_state": {"method": "r²SCAN", "program": "dft", "energy_above_hull_meV_per_atom": 52, "magnetic_order": "none"}, "notes_on_the_results": {"notes": ["The free electrons' plasma energy is 4.41 eV (5.0 at 37° from a, 4.4 at 41° from c and 3.8 along b). The plasmon is given for light polarised in the direction in which the crystal conducts best. That polarisation's ε₁ first rises through zero at 1.49 eV, but with an ε₂ of 13 that is too damped to count as a plasmon. The lowest zero that is sharp, or has little loss, is the plasmon at 10.86 eV.", "Up to 8 eV, the mean ε₂ of the transitions between bands has a local peak of 22 at 3.0 eV. For light polarised in the direction in which the crystal conducts best, the ε₂ of the transitions between bands is already over 1 at 0.3 eV, the lowest energy that is looked at, so no onset is given. A clear window, in which it stays under 1 just above the plasmon, is looked for only where the plasmon lies under 5 eV.", "The absorption of a small sphere of it in water has no strong, clear peak between 0.5 and 5 eV, but rises to 46 μm² per μm³ by 5 eV. The sphere's plasmon needs ε₁ near −3.5 and a small ε₂.", "From 0.88 eV to 1.50 eV, ε₁ is negative for one polarisation and positive for another, and that is the widest of several such stretches. But to count as hyperbolic it has to be larger in size than ε₂ in both, and no such range is 0.05 eV wide. Within that stretch it comes nearest at 1.19 eV, where ε is −13 + 18i at 30° from c and 7.6 + 11i along b."]}, "run_times": {"this_property": ["r²SCAN single point with independent-particle optics (6 atoms, 672 k-points, 336-point k-mesh for the optics, 116 bands, k·p interpolation between the k-points): 3.2 min on 4 vCPUs (Intel Xeon)."]}}